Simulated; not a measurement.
{"formula": "SrZnCr2O8", "space_group": "R-3", "property": "surface energy and band edges", "of": {"face": "(1 0 -1 4)", "termination": "O, with O at 0.42 Å, O at 0.69 Å, O at 1.08 Å and SrZnCr2 at 1.40 Å beneath it as cut"}, "method": {"name": "r²SCAN on a slab, with HSE06 for the band edges that are marked so", "program": "dft", "known_error": "In our tests on ten faces, ionisation energies were on average 0.4 eV off in HSE06 and 0.8 in r²SCAN, and up to 1.1 and 1.7 too low (MgO), and seven faces' affinities 0.3 and 0.4 eV off on average, and up to 0.9 and 1.2; the surface energy is untested."}, "notes": ["The band edges are the crystal's own, and leave out the face's states in the gap.", "The cut breaks 8.9 Sr–O (2.86 Å) and 4.5 Zn–O (2.08 Å) bonds per nm², for the two new faces together.", "The slab is bare and stoichiometric. A learned potential (PET-OMat) chose its cut and starting positions, from which r²SCAN relaxed it, with its middle held. A reconstruction may have been missed.", "The remaining notes are on the crystal's structure and ground state.", "In a chromate or an alkali metal's vanadate, the gap in r²SCAN can be too wide, as four were by 15 to 23% in our tests."], "structure": {"cell": {"a": 4.942, "c": 21.177}, "sites": [["Sr", "3a", 0, 0, 0], ["Zn", "3b", 0, 0, 0.5], ["Cr", "6c", 0, 0, 0.2468], ["O", "6c", 0, 0, 0.3241], ["O", "18f", 0.0033, 0.3198, 0.2246]], "relaxed_in": "r²SCAN", "starting_structure": "a calculated one from the Alexandria database", "slab": {"atoms": 72, "thickness_A": 20.0, "surface_cell": {"a": 4.94, "b": 9.08, "gamma": 90.0}}}, "values": {"surface_energy_J_per_m2": 0.26, "ionisation_energy_eV": 8.2, "electron_affinity_eV": 5.34, "ionisation_energy_hse06_eV": 9.0, "electron_affinity_hse06_eV": 4.95, "gap_at_face_eV": 2.56, "filled_surface_states_above_valence_top_eV": 0.29, "tensile_surface_stress_averaged_over_directions_N_per_m": 0.4, "outer_atoms_move_out_from_slab_middle_A": {"O": -0.07}}, "ground_state": {"method": "r²SCAN", "program": "dft", "energy_above_hull_meV_per_atom": 55, "magnetic_order": "none"}, "run_times": {"this_property": ["The learned potential PET-OMat, first guess at the structure, which DFT may not use (12 atoms): 16 s on 4 vCPUs (AMD EPYC).", "The learned potential PET-OMat, screening and relaxations of candidate slabs, 3 runs (at most 128 atoms): from 2.2 min (1 face) to 7.7 min (15 faces) on 16 vCPUs, summing to 13 min.", "r²SCAN relaxation in a fixed cell, 6 runs (cell with vacuum): from 26 s (72 atoms, 4 k-points, 6 steps) to 92 s (72 atoms, 8 k-points, 6 steps) on 16 vCPUs, summing to 5.8 min.", "r²SCAN single point, 8 runs (cell with vacuum): from 8 s (48 atoms, 6 k-points) to 92 s (144 atoms, 6 k-points) on 16 vCPUs, summing to 6.0 min.", "r²SCAN single point, 3 runs (12 atoms): from 16 s (108 k-points) to 28 s (102 k-points) on 4 vCPUs (Intel Xeon), summing to 61 s.", "r²SCAN single point with band energies, 2 runs (cell with vacuum): 78 s (72 atoms, 15 k-points, bands at 22 k-points) and 3.6 min (144 atoms, 6 k-points, bands at 17 k-points) on 16 vCPUs (Intel Xeon).", "r²SCAN single point with band energies, 2 runs (12 atoms, bands at 1 k-point): 7 s (81 k-points) and 7 s (49 k-points) on 4 vCPUs (Intel Xeon).", "HSE06 single point with band energies (12 atoms, 81 k-points, bands at 3 k-points): 30 s on 16 vCPUs (Intel Xeon).", "HSE06 single point, 2 runs (cell with vacuum): 1.7 min (48 atoms, 6 k-points) and 4.0 min (96 atoms, 2 k-points) on 16 vCPUs (Intel Xeon).", "Together these used 9.6 vCPU-hours.", "These runs were for 4 cuts of its faces together."]}}